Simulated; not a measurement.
{"formula": "Ca5Ag3", "space_group": "I4/mcm", "property": "surface energy and work function", "of": {"face": "(1 0 1)", "termination": "half a plane of Ca, with Ca at 0.17 Å and Ag at 0.88 Å beneath it as cut"}, "method": {"name": "r²SCAN on a slab", "program": "dft", "known_error": "In our r²SCAN tests, work functions were 0.2 eV too low on average and up to 0.7 (37 faces of 16 crystals), and five elements' mean surface energies within 21% of measurement; compounds' are untested."}, "notes": ["The surface stress is rough: in our test on one face of a metal, it went from 0.8 to 1.9 N/m with the mesh and the thickness.", "The cut leaves half of one plane on each side, and a face that ends in a whole plane can have very different values.", "The cut breaks 16.3 Ca–Ag (3.14 to 3.74 Å), 11.9 Ca–Ca (3.63 to 3.81 Å) and 1.5 Ag–Ag (2.81 Å) bonds per nm², for the two new faces together.", "The slab is bare and stoichiometric. A learned potential (PET-OMat) chose its cut and starting positions, from which r²SCAN relaxed it. A reconstruction may have been missed, and no other thickness was tried."], "structure": {"cell": {"a": 7.951, "c": 14.966}, "sites": [["Ca", "4c", 0, 0, 0], ["Ca", "16l", 0.1692, 0.6692, 0.1451], ["Ag", "4a", 0, 0, 0.25], ["Ag", "8h", 0.3752, 0.8752, 0]], "relaxed_in": "r²SCAN", "starting_structure": "a measured one from the Crystallography Open Database", "slab": {"atoms": 64, "thickness_A": 14.0, "surface_cell": {"a": 9.36, "b": 14.63, "gamma": 100.3}}}, "values": {"surface_energy_J_per_m2": 0.67, "work_function_eV": 2.73, "tensile_surface_stress_averaged_over_directions_N_per_m": 0.6, "outer_atoms_move_out_from_slab_middle_A": {"Ca": -0.15}}, "ground_state": {"method": "r²SCAN", "program": "dft", "energy_above_hull_meV_per_atom": 0, "magnetic_order": "none"}, "notes_on_the_results": {"notes": ["Another cut of this face gives 0.67 J/m², as the mean of its two sides."]}, "run_times": {"this_property": ["The learned potential PET-OMat, first guess at the structure, which DFT may not use (16 atoms): 10 s on 4 vCPUs (AMD EPYC).", "The learned potential PET-OMat, screening and relaxations of candidate slabs, 3 runs (at most 112 atoms): from 57 s (1 face) to 4.2 min (13 faces) on 16 vCPUs (AMD EPYC), summing to 6.1 min.", "r²SCAN relaxation in a fixed cell, 7 runs (cell with vacuum): from 41 s (32 atoms, 25 k-points, 4 steps) to 4.8 min (64 atoms, 12 k-points, 5 steps) on 16 vCPUs (Intel Xeon), summing to 13 min.", "r²SCAN single point, 11 runs: from 28 s (32 atoms, 36 k-points, cell with vacuum) to 3.0 min (32 atoms, 42 k-points, cell with vacuum) on 16 vCPUs, summing to 13 min.", "Together these used 8.6 vCPU-hours.", "These runs were for 7 cuts of its faces together."]}}